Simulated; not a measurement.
{"formula": "Ba6Te5Se", "space_group": "C2/m", "property": "spin–orbit splittings at the band edges", "method": {"name": "r²SCAN with spin–orbit coupling", "program": "dft", "known_error": "In our tests on 11 semiconductors with no atom heavier than tellurium, r²SCAN's split-off energies were typically 5% under the measured ones (in Carrier and Wei, arXiv:cond-mat/0403409), while its gaps are usually too narrow, and its spin splittings have had only one test against measurement (Sakano et al., arXiv:1205.3005)."}, "notes": ["The bands, and so the gap, were made self-consistent with spin–orbit coupling, with no atom moved.", "The crystal has an inversion, which with time reversal keeps every level twofold, so no band's spins are split.", "Coordinates of k are in the reciprocal axes of the conventional cell.", "The remaining notes are on the crystal's structure and ground state.", "The gap in r²SCAN+rVV10 is typically 20 to 30% too narrow, by our tests.", "With spin–orbit coupling a gap in r²SCAN+rVV10 is usually too narrow, so it needn't be nearer the real one than the gap without."], "structure": {"cell": {"a": 8.513, "b": 14.741, "c": 8.51, "beta": 109.49}, "sites": [["Ba", "4i", 0.2583, 0, 0.745], ["Ba", "8j", 0.2434, 0.3381, 0.7448], ["Te", "2a", 0, 0, 0], ["Te", "4g", 0, 0.3308, 0], ["Te", "4h", 0, 0.1664, 0.5], ["Se", "2d", 0, 0.5, 0.5]], "relaxed_in": "r²SCAN+rVV10", "starting_structure": "a calculated one from the Alexandria database"}, "values": {"r²SCAN_gap_without_the_coupling_eV": 1.99, "r²SCAN_gap_with_the_coupling_eV": 1.74, "valence_top_at": "Γ", "conduction_bottom_at": "zone-boundary point k = (0.5, 0.5, −0.5)", "valence_spin_splitting_meV": 0, "valence_spin_splitting_coefficient_α_eV_Å": 0, "conduction_spin_splitting_meV": 0, "conduction_spin_splitting_coefficient_α_eV_Å": 0}, "ground_state": {"method": "r²SCAN+rVV10", "program": "dft", "energy_above_hull_meV_per_atom": 9, "magnetic_order": "none"}, "notes_on_the_results": {"notes": ["Without the coupling, the valence edge at Γ has three levels within 5.5 meV. With it, the second pair of levels there lies 4.0 meV lower than the first, and the third 784 meV lower. The closest fit to one threefold level has a split-off energy of 782 meV. That doesn't count as a value, since without the coupling another level lies 826 meV lower, and the coupling here may be strong enough to mingle the two.", "Without the coupling, the conduction edge isn't a threefold level that lies clear of the other bands, so it gets no split-off energy."]}, "run_times": {"this_property": ["r²SCAN single point (12 atoms, 3×3×3 k-mesh): 16 s on 4 vCPUs (AMD EPYC).", "r²SCAN single point (12 atoms, 100 k-points): 13 s on 16 vCPUs (AMD EPYC).", "r²SCAN single point with band energies, 3 runs (12 atoms, 3×3×3 k-mesh): from 13 s (bands at 34 k-points) to 22 s (bands at 75 k-points) on 16 vCPUs (AMD EPYC), summing to 50 s.", "r²SCAN+SOC single point with band energies (12 atoms, 3×3×3 k-mesh, with a search for the band edges over many further k-points): 26 s on 16 vCPUs (AMD EPYC).", "Together these used 25 vCPU-minutes."]}}